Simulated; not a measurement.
{"formula": "Sr3CeNp2N6", "space_group": "C2/m", "property": "band gap", "method": {"name": "HSE06, without phonons or spin–orbit coupling", "program": "dft", "known_error": "We have no test on such magnets, and in our tests on four magnetic dioxides of actinides HSE06 missed the measured gap by 0.3 eV on average."}, "notes": ["Whether the gap is direct is judged in the zone of the magnetic cell, which is twice as large as the crystal's primitive cell and folds its bands.", "Spin–orbit coupling, which is left out, splits the 5f bands of neptunium, and may change this gap markedly.", "HSE06 with spin–orbit coupling isn't set up here for magnets.", "The remaining notes are on the crystal's structure and ground state.", "A partly filled 5f shell has several states in r²SCAN, and a calculation can end in one that is up to 0.1 eV per atom above the lowest, with another gap and another ranking of the magnetic orders.", "The ground state's moments on neptunium are the spins alone, without the orbital moments that spin–orbit coupling brings. The real moments on neptunium, and their order, may be quite different, or they may vanish.", "r²SCAN puts the filled 5f levels of neptunium too high and the empty ones too low, so the real gap may be much wider than r²SCAN's.", "The ground state's two gaps alone don't show whether spin–orbit coupling has inverted the bands.", "r²SCAN can choose the wrong magnetic order, or give one to a crystal that really has none."], "values": {"band_gap_eV": 1.19, "gap_type": "direct", "least_direct_gap_eV": 1.19, "band_gap_with_spin_orbit_eV": null}, "structure": {"cell": {"a": 15.858, "b": 3.615, "c": 7.286, "beta": 103.98}, "sites": [["Sr", "2a", 0, 0, 0], ["Sr", "4i", 0.3333, 0, 0.6668], ["Ce", "2c", 0, 0, 0.5], ["Np", "4i", 0.3331, 0, 0.1664], ["N", "4i", 0.1584, 0, 0.6114], ["N", "4i", 0.1775, 0, 0.058], ["N", "4i", 0.488, 0, 0.2708]], "relaxed_in": "r²SCAN", "starting_structure": "a calculated one from the Alexandria database"}, "ground_state": {"method": "r²SCAN", "program": "dft", "energy_above_hull_meV_per_atom": 3, "band_gap_eV": 0.37, "band_gap_with_spin_orbit_eV": 0.23, "magnetic_order": "antiferromagnetic"}, "notes_on_the_results": {"notes": ["The remaining notes are on the crystal's structure and ground state.", "Against the structure on which the magnetic orders were first compared, the lowest one's relaxation shifts atoms by up to 0.05 Å."]}, "run_times": {"this_property": ["HSE06 single point with band energies, 2 runs (24 atoms, 18 k-points, bands at 6 k-points, spin-polarised): 22 to 41 min each on 16 vCPUs.", "PBEsol+U single point, 2 runs (24 atoms, 8 k-points, spin-polarised): 29 s to 7.9 min each on 4 vCPUs (Intel Xeon).", "PBEsol+U search for the lowest filling of the orbitals (24 atoms, 8 k-points, spin-polarised, light settings): 5.8 min on 4 vCPUs (Intel Xeon).", "Together these used 18 vCPU-hours."]}}